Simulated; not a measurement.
{"formula": "BiIn3S6", "space_group": "P2_1/m", "property": "electric field gradients and quadrupole couplings", "method": {"name": "r²SCAN+rVV10", "program": "dft", "known_error": "In our tests on 74 crystals, 83 quadrupole couplings of various elements lay typically 10% from the measured ones, and within 25% four times in five, though small ones can be far off."}, "notes": ["The gradients are for atoms at rest. Vzz is the tensor's principal value of largest size. A coupling is the size of eQVzz/h, for the isotope's tabulated quadrupole moment Q (Stone, IAEA, INDC(NDS)-0833, 2021, and for Bi arXiv:2503.19488). A site's number counts its element's sites in the structure's order. The gradients are calculated with harder PAW data than usual, which can change the gradients at elements other than Bi by about a tenth.", "Spin–orbit coupling is left out, which can move the gradients at and beside Bi and In. In our tests it moved some heavy elements' by next to nothing, and Bi's in Bi₂Se₃ by over half.", "The remaining notes are on the crystal's structure and ground state.", "Without spin–orbit coupling, the gap in r²SCAN+rVV10 of a compound of Pb, Bi or Po can be far wider than the real one, as it is in PbTe and Bi₂Te₃.", "With spin–orbit coupling a gap in r²SCAN+rVV10 is usually too narrow, so it needn't be nearer the real one than the gap without."], "caution": "Some of these results are doubtful; see the notes after them.", "values": {"sites": {"Bi": {"Vzz_1e21_V_per_m2": -16.6, "asymmetry": 0.09, "Vzz_axis": "at 12° to its shortest bond (to S)", "isotope": "209Bi", "quadrupole_coupling_size_MHz": 169, "highest_NQR_line_MHz": 28.2}, "In1": {"Vzz_1e21_V_per_m2": 8.77, "asymmetry": 0.94, "isotope": "115In", "quadrupole_coupling_size_MHz": 164, "highest_NQR_line_MHz": 25.2}, "In2": {"Vzz_1e21_V_per_m2": 11.0, "asymmetry": 0.21, "isotope": "115In", "quadrupole_coupling_size_MHz": 205, "highest_NQR_line_MHz": 34.0}, "In3": {"Vzz_1e21_V_per_m2": 9.26, "asymmetry": 0.91, "isotope": "115In", "quadrupole_coupling_size_MHz": 173, "highest_NQR_line_MHz": 26.8}, "S1": {"Vzz_1e21_V_per_m2": -3.43, "asymmetry": 0.4, "isotope": "33S", "quadrupole_coupling_size_MHz": 5.75, "highest_NQR_line_MHz": 2.95}, "S2": {"Vzz_1e21_V_per_m2": -2.28, "asymmetry": 0.06, "isotope": "33S", "quadrupole_coupling_size_MHz": 3.82, "highest_NQR_line_MHz": 1.91}, "S3": {"Vzz_1e21_V_per_m2": -11.3, "asymmetry": 0.13, "isotope": "33S", "quadrupole_coupling_size_MHz": 19.0, "highest_NQR_line_MHz": 9.55}, "S4": {"Vzz_1e21_V_per_m2": -2.92, "asymmetry": 0.18, "isotope": "33S", "quadrupole_coupling_size_MHz": 4.9, "highest_NQR_line_MHz": 2.46}, "S5": {"Vzz_1e21_V_per_m2": -6.38, "asymmetry": 0.82, "isotope": "33S", "quadrupole_coupling_size_MHz": 10.7, "highest_NQR_line_MHz": 5.93}, "S6": {"Vzz_1e21_V_per_m2": 2.64, "asymmetry": 0.49, "isotope": "33S", "quadrupole_coupling_size_MHz": 4.43, "highest_NQR_line_MHz": 2.3}}}, "structure": {"cell": {"a": 10.711, "b": 3.871, "c": 12.467, "beta": 116.85}, "sites": [["Bi", "2e", 0.1005, 0.25, 0.4105], ["In", "2e", 0.2779, 0.25, 0.7888], ["In", "2e", 0.47, 0.25, 0.3623], ["In", "2e", 0.8804, 0.25, 0.034], ["S", "2e", 0.0271, 0.25, 0.7631], ["S", "2e", 0.1517, 0.25, 0.1071], ["S", "2e", 0.4869, 0.25, 0.7482], ["S", "2e", 0.6607, 0.25, 0.5795], ["S", "2e", 0.6634, 0.25, 0.0648], ["S", "2e", 0.8496, 0.25, 0.4054]], "relaxed_in": "r²SCAN+rVV10", "starting_structure": "a calculated one from the Alexandria database"}, "ground_state": {"method": "r²SCAN+rVV10", "program": "dft", "energy_above_hull_meV_per_atom": 25, "magnetic_order": "none"}, "notes_on_the_results": {"notes": ["By Löwdin's projections, Bi's p orbital along the axis of Vzz holds 0.74 electrons, and the two across it 0.70 each on average. These counts move charge from anions to cations, so they compare only between sites with like neighbours, and to about 0.03 electron. So small an imbalance says little about the gradient.", "Where the asymmetry is near 1, Vzz's sign and axis say little."]}, "run_times": {"this_property": ["r²SCAN+rVV10 single point with electric field gradients (20 atoms, 84 k-points, 800 eV cutoff): 17 s on 16 vCPUs (AMD EPYC).", "r²SCAN+rVV10 single point (20 atoms, 84 k-points): 20 s on 16 vCPUs (AMD EPYC).", "Together these used 9.9 vCPU-minutes."]}}